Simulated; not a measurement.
{"formula": "CrCuAu6", "space_group": "P4/mmm", "property": "Bader charges", "method": {"name": "r²SCAN, with Bader's analysis of the density", "program": "our DFT code", "known_error": "In our tests on over 100 crystals, our DFT code's and VASP's mean charges of an element differed by 0.01 e in the median, and by about 0.3 e at most, in perchlorates, where our DFT code's match a calculation with all the electrons."}, "notes": ["Sites are numbered by element in the order of the structure's list, and are given only where an element's atoms differ by 0.05 e or more.", "A Bader charge is not an oxidation state: in a salt it's usually smaller, and in an alloy it also counts how the atoms share the space.", "Our own script averages the atoms' charges, and gives any maximum of the density on a bond between two like atoms of a non-metal or metalloid to those atoms.", "Electrons between the atoms, as in an electride, count as an atom's unless the density has a maximum there.", "The values leave out spin–orbit coupling.", "The remaining notes are on the crystal's structure and ground state.", "r²SCAN puts the magnetic metals Cr, Fe and Co too low in energy beside many of their compounds, so one that has been made can seem unstable, most of all where that element is among its competing phases.", "r²SCAN can give a metal moments that are too large, or that the real one lacks, and can choose the wrong order."], "values": {"mean_charges_e": {"Cr": 1.01, "Cu": 0.41, "Au": -0.24}, "charges_of_unlike_sites_e": {"Au1": -0.32, "Au2": -0.13, "Au3": -0.24}, "mean_basin_volumes_Å3": {"Cr": 11.3, "Cu": 11.6, "Au": 18.3}}, "structure": {"cell": {"a": 4.078, "c": 7.98}, "sites": [["Cr", "1a", 0, 0, 0], ["Cu", "1b", 0, 0, 0.5], ["Au", "1c", 0.5, 0.5, 0], ["Au", "1d", 0.5, 0.5, 0.5], ["Au", "4i", 0, 0.5, 0.2545]], "relaxed_in": "r²SCAN", "starting_structure": "a calculated one from the Alexandria database"}, "ground_state": {"method": "r²SCAN", "program": "our DFT code", "energy_above_hull_meV_per_atom": 29, "magnetic_order": "ferromagnetic"}, "run_times": {"this_property": ["Our DFT code, r²SCAN single point with Bader charges (8 atoms, 648 k-points, spin-polarised): 74 s on 4 vCPUs (AMD EPYC)."]}}